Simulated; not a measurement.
{"formula": "Be2Sn2As3P", "space_group": "C2", "property": "point defect", "of": {"defect": "P vacancy"}, "method": {"name": "HSE06 supercell at one k-point, with the atoms held where r²SCAN left them after a search in PBEsol, and corrected for its size", "program": "VASP 6.6.1, with our DFT code for the band gap and the permittivities, and pydefect 0.10.1 for the correction", "known_error": "Seven anion vacancies' levels were 0.5 eV from measured ones on average."}, "notes": ["Charges from +3 to −1 were calculated, in a supercell of 48 atoms whose images lie 10.4 Å apart. There, at one mean-value k-point, away from Γ, VASP relaxed twelve defect structures with PBEsol, and then, with r²SCAN, the best at each charge that the defect held. A relaxation stops, often at its first step in the second functional, once it is predicted to gain under 4 meV more in the first or 8 meV in the second, and that gain is counted. One that runs out of steps may have up to 50 meV left. The size correction (after Kumagai and Oba) uses a static permittivity of 12.8 to 13.1 by axis."], "values": {"host_band_gap_eV": 1.36, "stable_charges": [1, 0, -1], "transition_levels": [{"charges": "+1/0", "above_valence_band_eV": 0.52, "below_conduction_band_eV": 0.84}, {"charges": "0/-1", "above_valence_band_eV": 0.84, "below_conduction_band_eV": 0.52}]}, "structure": {"cell": {"a": 12.473, "b": 5.562, "c": 5.561, "beta": 116.28}, "sites": [["Be", "4c", 0.1214, 0, 0.3804], ["Sn", "4c", 0.1241, 0.4876, 0.87], ["As", "2a", 0, 0.7955, 0], ["As", "4c", 0.2499, 0.7439, 0.6952], ["P", "2b", 0, 0.1954, 0.5]], "relaxed_in": "r²SCAN", "starting_structure": "a calculated one from the Open Quantum Materials Database"}, "ground_state": {"method": "r²SCAN", "program": "our DFT code", "energy_above_hull_meV_per_atom": 3, "magnetic_order": "none"}, "notes_on_the_results": {"notes": ["VASP then ran HSE06 on three of the defect's structures and on the perfect cell, with the atoms held. Those are the states that were stable in r²SCAN or might become so, and the hybrid hasn't tested any other charge. The valence-band top is the perfect cell's highest level, moved by r²SCAN's step from its k-point to the true top, and the gap of 1.4 eV is HSE06's by our DFT code. These values leave out spin–orbit coupling, which narrows the ground state's gap by 0.09 eV.", "As the Fermi level rises through the gap, the defect's charge goes from +1 to 0, then −1. (+1/0) lies 0.52 eV above the valence-band top and 0.84 eV below the conduction-band bottom. (0/−1) lies 0.84 eV above the valence-band top and 0.52 eV below the conduction-band bottom.", "Counting from the valence-band top, the study from r²SCAN's energies, in the same gap, has (+1/0) at 0.44 eV; (0/−1) at 0.82 eV.", "At a charge of +1, its 2 nearest Be (at first 2.19 Å away) move about 0.5 Å outwards, and its 2 nearest Sn (at first 2.54 Å away) move about 0.25 Å inwards. At a charge of 0, with one unpaired electron and 69% of the atoms' spin on two Sn and two As, its 2 nearest Be (at first 2.19 Å away) move about 0.45 Å outwards, and its 2 nearest Sn (at first 2.54 Å away) move about 0.3 Å inwards. At a charge of −1, its 2 nearest Be (at first 2.19 Å away) move about 0.4 Å outwards, and its 2 nearest Sn (at first 2.54 Å away) move about 0.4 Å inwards.", "The remaining notes are on the crystal's structure and ground state.", "At its size, the gap in r²SCAN is typically 20 to 40% too narrow, by our tests, and can be under half the real one."]}, "run_times": {"this_property": ["Our DFT code, r²SCAN single point (8 atoms, 48 k-points): 5 s on 4 vCPUs (AMD EPYC 9R45).", "Our DFT code, HSE06 single point with band energies (8 atoms, 5×5×5 k-mesh, bands at 3 k-points): 2.9 min on 16 vCPUs (AMD EPYC).", "Our DFT code, r²SCAN single point with band energies (8 atoms, 135 k-points, bands at 4 k-points): 10 s on 4 vCPUs (Intel Xeon 6975P-C).", "Our DFT code, r²SCAN DFPT Γ-point phonons, permittivity and Born charges with their ground state (8 atoms, 128 k-points, 432-point k-mesh for the density and further k-points of its own for the field's response): 55 s on 16 vCPUs (AMD EPYC).", "pydefect, finite-size charge corrections, 13 runs: 2 to 3 s each on 4 vCPUs, summing to 27 s.", "Its runs, timed or not, include those on the perfect crystal, and the semilocal search for the defect's structures."]}}